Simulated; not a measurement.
{"film": "amorphous sp²-bonded BN", "gas": "Xe", "method": "Plane-wave PAW DFT in VASP 6.6.1, at Γ, in fixed periodic cells with one neutral molecule or atom of the gas. The learned potential PET-MAD-S 1.6, with D3, proposed the sites and paths, and chose the optimiser's steps. Any structure here was then relaxed on r²SCAN+rVV10's own forces, with a cutoff of 400 eV and VASP's standard PAW datasets for most non-metals. Those settings also gave the vibrations, and leave multiple bonds such as N₂'s about 1% too long. Energies are single points at those structures, with more accurate datasets and a cutoff of 600 eV, in r²SCAN+rVV10, rev-vdW-DF2, PBE0-D3(BJ) and r²SCAN. The last lacks long-range dispersion, and any of them may prefer another site or path than the first's. Spin is assumed to be absent. Energies have no zero-point or thermal term, unless they say so.", "cells": "The film is modelled by 5 periodic cells, with no surface, which were chosen from 12 for a low energy and a wide gap. Each was built from chosen groups, with no dangling bond, by Wooten, Winer and Weaire's bond switching on our own rough springs, at a chosen 2.1 g/cm³, so its chemistry is assumed, and a deposited film has more defects. The learned potential PET-MAD-S 1.6 then relaxed each, with or without a brief anneal, and kept whichever of 20 or more local disturbances lowered it, and r²SCAN+rVV10 relaxed it to zero stress. This case tried 5 of them, with their atoms relaxed again in VASP.", "check_against_measurements": "This case has no verdict of its own. r²SCAN+rVV10's medians, with zero-point energy, were compared with measurements by marks that were set beforehand. For He, Ne, H₂, O₂, Ar and N₂ in plain, melt-quenched amorphous SiO₂ they're 0.07 eV from silica glass's heats of solution on average, and five bind too strongly. That passes the mark of 0.1 eV, but is 64% of their mean size, so it shows little more than that they're small. SiO₂ of ordinary density that was built by bond switching does the same.", "known_errors": "These are in r²SCAN+rVV10, with percentages of the values' mean size. A case's cells scatter by 0.12 eV (33%) on average, as a standard deviation, so a median of five is itself rough. In cells of 22 films, nearly all of light elements, eight k-points, relaxing at the final settings, or single points in a second code (our DFT code) each moved the value by at most 0.006 eV (under 2%) on average, as did eight copies of the cell with one molecule, in the learned potential. A harder search from another seed found a site more than 0.05 eV lower in 1 of 30 cells, by 0.38 eV (57% of that one).", "film_alone": {"atoms_in_a_cell": {"B": 66, "N": 66}, "density_g_per_cm3": 2.12, "median_gap_at_Γ_eV": {"r²SCAN+rVV10": 2.46, "rev-vdW-DF2": 1.95, "PBE0-D3(BJ)": 4.1, "r²SCAN": 2.49}}, "definitions": "A cell's energy of solution is that of moving one molecule or atom from the vacuum to the lowest site found in that cell, and is negative where it binds. The gas has to stay whole, with no new covalent bond, though it may bind to a metal's ion, and H₂O, NH₃, HF and H₂ to any cation. The potential relaxed it from dozens of starts in each cell, and r²SCAN+rVV10 from the lowest few of those. A real film also has rare sites that cells so small lack, which could hold the first of a gas more tightly. The gas's vibrations are harmonic, with the film held. One whose force constant is negative or under 0.05 eV/Å² is listed as soft, and is raised to that wherever it's used. The film's strain energy is that of its atoms as they stand, with the gas taken away, minus the relaxed film's. Two of the film's atoms count as bonded up to 0.33 Å beyond their covalent radii's sum, but not a metal to a metal, Si or Ge, nor two cations that only share an edge. A bond is listed as broken or made only if their distance also changes by more than 0.5 Å.", "cells_with_a_value": 5, "median_energy_of_solution_eV": {"r²SCAN+rVV10": -0.14, "rev-vdW-DF2": -0.12, "PBE0-D3(BJ)": -0.14, "r²SCAN": 0.34}, "methods_with_dispersion_agree": {"on_the_sign": true, "spread_eV": 0.02, "as_a_percent_of_r²SCAN+rVV10's": 14}, "r²SCAN+rVV10's_median_with_the_gas's_zero-point_energy_eV": -0.13, "by_cell": {"cell 1": {"energy_above_the_free_gas_eV": {"r²SCAN+rVV10": -0.16, "rev-vdW-DF2": -0.17, "PBE0-D3(BJ)": -0.14, "r²SCAN": 0.33}, "r²SCAN+rVV10": {"zero-point_energy_above_the_free_gas's_eV": 0.01, "gas's_wavenumbers_per_cm": [40, 50, 100], "nearest_contacts_Å": "Xe···B 3.20, Xe···B 3.26, Xe···N 3.30, Xe···N 3.32, Xe···B 3.36, Xe···N 3.41", "gas's_Bader_charge": 0.03, "from_its_centre_to_the_untouched_film's_nearest_atom_Å": 3.09, "film's_largest_move_Å": "N 0.14", "film's_strain_energy_eV": 0.09, "film's_bonds_changed": "none", "film's_atoms_within_4_Å_of_that_centre": "B -2.62 0.74 1.69; B 2.58 -1.06 -1.69; N 2.68 -1.87 -0.50; N -1.61 1.18 2.66; B 2.52 1.38 -1.74; N 1.60 -1.21 -2.76; N -3.06 -0.66 1.57; N 1.58 1.36 -2.82; B -0.88 0.19 3.42; B -3.43 -0.98 0.19; N -1.13 3.20 1.19; N -1.23 -1.22 3.23; N -3.13 1.77 0.83; N -3.65 0.09 -0.76; N 3.38 0.20 -1.63; N -2.55 -1.34 -2.43; B -1.15 2.59 2.51; N 0.32 3.69 -0.75; N 2.74 2.49 -0.85; B 0.63 -2.29 -3.02; B 1.47 -3.12 1.77; B 1.74 0.06 -3.55; B -3.65 1.48 -0.46; B -2.46 3.02 0.73"}}, "cell 2": {"energy_above_the_free_gas_eV": {"r²SCAN+rVV10": 0.78, "rev-vdW-DF2": 0.8, "PBE0-D3(BJ)": 0.7, "r²SCAN": 1.29}, "r²SCAN+rVV10": {"zero-point_energy_above_the_free_gas's_eV": 0.02, "gas's_wavenumbers_per_cm": [70, 90, 130], "nearest_contacts_Å": "Xe···N 3.07, Xe···B 3.10, Xe···N 3.12, Xe···B 3.12, Xe···N 3.13, Xe···B 3.14", "gas's_Bader_charge": 0.04, "from_its_centre_to_the_untouched_film's_nearest_atom_Å": 2.71, "film's_largest_move_Å": "N 0.37", "film's_strain_energy_eV": 0.28, "film's_bonds_changed": "none", "film's_atoms_within_4_Å_of_that_centre": "N 0.75 -1.19 -2.73; B 0.04 0.02 -3.10; N -1.39 2.34 1.52; B -1.71 1.23 2.30; N -0.45 -2.43 1.92; B 1.75 1.70 1.97; N 1.07 2.76 1.19; N 1.43 -2.89 0.24; N -1.38 0.08 -2.93; N -2.72 0.23 1.81; B 2.16 -1.08 -2.27; B -0.11 -2.35 -2.54; B 1.58 3.12 -0.18; N 2.99 1.22 1.35; B -2.19 -1.03 -2.57; B 3.44 0.01 0.81; B 0.63 -3.23 1.39; B -2.63 -1.17 2.15; B 1.57 -3.06 -1.16; N -1.68 3.10 -0.91; B -0.21 3.17 1.82; B -0.70 -1.75 3.18; N 1.41 1.10 3.29; N 3.22 -1.34 1.38; B 0.20 0.39 3.73; N 2.88 0.16 -2.42; N 0.78 1.19 -3.53; B -2.05 3.17 0.49; B 2.76 -2.53 0.81; B -1.66 -3.18 1.50; N -1.56 -2.33 -2.73; N -2.85 -2.39 1.31; N 2.75 -2.29 -1.71"}}, "cell 3": {"energy_above_the_free_gas_eV": {"r²SCAN+rVV10": -0.14, "rev-vdW-DF2": -0.12, "PBE0-D3(BJ)": -0.16, "r²SCAN": 0.34}, "r²SCAN+rVV10": {"zero-point_energy_above_the_free_gas's_eV": 0.01, "gas's_wavenumbers_per_cm": [30, 70, 90], "nearest_contacts_Å": "Xe···B 3.16, Xe···N 3.26, Xe···B 3.27, Xe···N 3.37, Xe···N 3.43, Xe···N 3.43", "gas's_Bader_charge": 0.03, "from_its_centre_to_the_untouched_film's_nearest_atom_Å": 3.12, "film's_largest_move_Å": "N 0.13", "film's_strain_energy_eV": 0.06, "film's_bonds_changed": "none", "film's_atoms_within_4_Å_of_that_centre": "B 1.43 2.14 -1.84; N 0.06 2.35 -2.25; B 1.02 -3.05 -0.63; N 0.05 -2.90 -1.70; N -2.65 -0.97 1.95; N 0.50 -3.32 0.72; N 1.12 2.73 1.83; B -0.60 0.23 3.41; B 1.47 1.64 2.72; B -1.64 -1.84 2.50; N 1.97 2.86 -0.65; N -0.58 -1.23 3.29; B -1.75 3.13 0.66; N -1.76 1.01 3.06; B -2.81 0.37 2.35; B 2.14 2.95 0.77; B -1.35 -3.19 -1.43; N -3.61 -1.12 -0.39; B -0.91 -3.63 0.90; N 2.44 -2.88 -0.77; N 2.30 1.48 -2.83; B -0.43 3.60 -1.56; N 0.57 1.05 3.77; B 1.38 -3.24 1.84; B 1.46 0.57 -3.67"}}, "cell 4": {"energy_above_the_free_gas_eV": {"r²SCAN+rVV10": -0.45, "rev-vdW-DF2": -0.41, "PBE0-D3(BJ)": -0.45, "r²SCAN": 0.01}, "r²SCAN+rVV10": {"zero-point_energy_above_the_free_gas's_eV": 0.01, "gas's_wavenumbers_per_cm": [40, 40, 80], "nearest_contacts_Å": "Xe···B 3.23, Xe···B 3.39, Xe···N 3.46, Xe···N 3.51, Xe···B 3.52, Xe···B 3.52", "gas's_Bader_charge": 0.03, "from_its_centre_to_the_untouched_film's_nearest_atom_Å": 3.22, "film's_largest_move_Å": "N 0.06", "film's_strain_energy_eV": 0.01, "film's_bonds_changed": "none", "film's_atoms_within_4_Å_of_that_centre": "B -2.04 1.96 1.55; B -0.93 0.52 3.21; N 0.55 -3.07 -1.49; N -2.15 0.94 2.60; B 3.16 -1.29 -0.87; B -0.09 -2.39 -2.59; N 2.95 -0.32 -1.95; N 0.11 1.51 3.23; B 1.41 2.78 -1.75; B -2.95 1.74 -1.02; N -3.02 1.95 0.46; N 0.13 2.72 -2.45; B -1.06 3.22 -1.73; N 3.59 -1.22 0.52; N 1.46 3.55 -0.54; N -1.25 3.12 1.95; B 1.45 1.09 3.46; N -3.56 0.54 -1.57; B -2.28 -2.86 -1.49; N -1.50 -2.46 -2.71; N -0.81 -0.81 3.79; N 0.74 -1.62 -3.56; N -3.31 -1.90 -1.14; B -0.25 -3.92 -0.65"}}, "cell 5": {"energy_above_the_free_gas_eV": {"r²SCAN+rVV10": 0.36, "rev-vdW-DF2": 0.38, "PBE0-D3(BJ)": 0.3, "r²SCAN": 0.84}, "r²SCAN+rVV10": {"zero-point_energy_above_the_free_gas's_eV": 0.02, "gas's_wavenumbers_per_cm": [50, 80, 120], "nearest_contacts_Å": "Xe···N 3.09, Xe···B 3.12, Xe···B 3.15, Xe···N 3.17, Xe···B 3.21, Xe···B 3.23", "gas's_Bader_charge": 0.05, "from_its_centre_to_the_untouched_film's_nearest_atom_Å": 2.82, "film's_largest_move_Å": "N 0.28", "film's_strain_energy_eV": 0.2, "film's_bonds_changed": "none", "film's_atoms_within_4_Å_of_that_centre": "N -2.80 0.09 1.30; B 0.40 0.94 -2.94; B -3.12 0.41 -0.11; N 2.88 0.80 1.05; B -1.99 1.29 -2.17; B 2.41 -2.08 0.56; N -2.66 1.62 -0.87; N 2.17 -1.49 1.90; B 3.27 0.10 -0.16; B 1.07 -1.38 -2.79; N -0.75 1.83 -2.69; N 0.46 -2.54 -2.18; B 2.40 1.82 -1.56; B -2.68 -1.28 1.68; N 3.24 -1.33 -0.31; B 2.79 -0.15 2.18; N 0.24 -0.41 -3.55; B 0.77 -3.37 -0.99; B 2.69 2.27 0.82; B -2.63 1.16 2.26; B -0.86 -2.70 2.33; N 1.68 1.68 -2.81; N 2.33 2.81 -0.51; N -1.78 -1.65 2.78; N 3.45 0.85 -1.36; N -3.68 -0.64 -0.98; N 1.89 -3.37 0.02; N 2.50 -1.35 -2.77"}}}, "run_times": ["r²SCAN+rVV10 relaxation and vibrations of the free gas, in VASP (1 atoms): 48 s on 16 vCPUs (AMD EPYC).", "single points in r²SCAN+rVV10, then rev-vdW-DF2, then r²SCAN, then PBE0-D3(BJ), in VASP, 16 runs (1 to 133 atoms): 169 to 2,092 s each on 16 vCPUs (AMD EPYC, Intel Xeon).", "r²SCAN+rVV10 relaxation of the film alone, in VASP, 12 runs (132 atoms): 158 to 1,165 s each on 16 vCPUs (AMD EPYC, Intel Xeon).", "the search for sites and paths with the learned potential PET-MAD-S 1.6, 5 runs (133 atoms): 1,466 to 9,474 s each on 16 vCPUs (AMD EPYC).", "r²SCAN+rVV10 relaxation of the gas at a site, in VASP, 11 runs (133 atoms): 167 to 466 s each on 16 vCPUs (AMD EPYC, Intel Xeon).", "r²SCAN+rVV10 search for the saddle at a top, in VASP, 6 runs (133 atoms): 328 to 623 s each on 16 vCPUs (AMD EPYC, Intel Xeon).", "r²SCAN+rVV10 relaxations from both sides of the highest top, in VASP, 5 runs (133 atoms): 1,107 to 2,440 s each on 16 vCPUs (AMD EPYC, Intel Xeon).", "single points in r²SCAN+rVV10, in VASP, 10 runs (132 atoms): 183 to 573 s each on 16 vCPUs (AMD EPYC, Intel Xeon).", "r²SCAN+rVV10 vibrations of the gas in the held film, in VASP, 10 runs (133 atoms): 324 to 538 s each on 16 vCPUs (AMD EPYC, Intel Xeon)."]}